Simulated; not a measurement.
{"formula": "NaCuCd2F8", "space_group": "Cmmm", "property": "effective masses", "method": {"name": "r²SCAN without spin–orbit coupling or phonons, as the bare bands' conductivity masses, averaged over each edge's carriers at 300 K", "program": "The DFT code and BoltzTraP2 26.3.1"}, "notes": ["A carrier's mass is the harmonic mean over directions.", "The distance to the next band is the least at one k-point, among the states within 0.1 eV of the edge.", "The masses are averaged over magnetic domains.", "The moments are held in their order, which a real crystal may have lost at 300 K. Another order, even of nearly the same energy, can halve or double a heavy mass.", "The remaining notes are on the crystal's structure and ground state.", "r²SCAN can choose the wrong magnetic order, or give one to a crystal that really has none."], "caution": "Some of these results are doubtful; see the notes after them.", "values": {"electron_mass_mₑ": 8.3, "electron_masses_by_direction_mₑ": {"along a": 5.6, "along b": 6.2, "along c": 41}, "electron_density_of_states_mass_mₑ": 7.6, "effective_density_of_conduction_states_at_300_K_per_cm3": 5.3e+20, "distance_to_the_next_conduction_band_of_its_spin_eV": 0.28, "hole_mass_mₑ": 15, "hole_masses_by_direction_mₑ": {"along c": 10, "along b": 13, "along a": 37}, "hole_density_of_states_mass_mₑ": 12, "effective_density_of_valence_states_at_300_K_per_cm3": 1.1e+21, "distance_to_the_next_valence_band_of_its_spin_eV": 0.0}, "structure": {"cell": {"a": 6.941, "b": 6.958, "c": 6.798}, "sites": [["Na", "2a", 0, 0, 0], ["Cu", "2d", 0, 0, 0.5], ["Cd", "4l", 0, 0.5, 0.2531], ["F", "4g", 0.3075, 0, 0], ["F", "4h", 0.2771, 0, 0.5], ["F", "8n", 0, 0.184, 0.2955]], "relaxed_in": "r²SCAN", "starting_structure": "a calculated one from the Alexandria database"}, "ground_state": {"method": "r²SCAN", "program": "dft", "energy_above_hull_meV_per_atom": 33, "magnetic_order": "antiferromagnetic"}, "notes_on_the_results": {"notes": ["The gap of these bands, 1.62 eV, is well under HSE06's, 3.26, but HSE06 can overstate the gaps of such compounds, so either may be the nearer.", "The magnetic cell is twice as large as the crystal's primitive cell. That folds the bands, so the next band can be the same one, brought from another wavevector.", "The remaining notes are on the crystal's structure and ground state.", "Without a U, the gap in r²SCAN of a compound with moments on an open d shell can be several times too narrow."], "on_the_method": {"known_error": "We have no test on magnets or on bands as narrow as its electrons' and holes', whose masses depend strongly on the functional, and whose real carriers often hop as small polarons."}}, "run_times": {"this_property": ["r²SCAN single point with band energies, 5 runs (24 atoms, 128 k-points, spin-polarised): from 26 s (bands at 48 k-points) to 86 s (bands at 279 k-points) on 16 vCPUs, summing to 5.0 min.", "BoltzTraP2, band interpolation and Boltzmann transport (24 atoms, 16 bands, 374 irreducible k-points): 6 s on 4 vCPUs (AMD EPYC).", "Together these used 80 vCPU-minutes."]}}